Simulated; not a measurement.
{"formula": "C4H16Cl2N8NiS4", "space_group": "I4", "property": "refractive index and optical absorption", "method": {"name": "r²SCAN+rVV10 by independent particles, moved to HSE06's gap, without excitons, local fields, phonons or spin–orbit coupling", "program": "dft", "known_error": "We have no test on magnets, and in our tests on 54 other crystals with direct gaps over 1.2 eV, it missed the refractive index measured below the gap by 3% on average."}, "notes": ["In a magnet one shift for all transitions is crude, and those within an ion's own shell, which colour many such crystals, are missing.", "The onsets share the error of HSE06's gap. In our tests on 44 magnetic insulators of 3d metals, HSE06 missed the measured gap, mostly an edge of absorption, by 0.7 eV on average, and was usually too wide.", "The remaining notes are on the crystal's structure and ground state.", "Without a U, the gap in r²SCAN+rVV10 of a compound with moments on an open d shell can be several times too narrow.", "r²SCAN+rVV10 can choose the wrong magnetic order, or give one to a crystal that really has none."], "caution": "Some of these results are doubtful; see the notes after them.", "values": {"refractive_index_at_long_wavelengths": 1.78, "electronic_permittivity": 3.16, "refractive_index_at_589_nm": 1.81, "refractive_index_at_589_nm_by_polarisation": {"across c": 1.83, "along c": 1.78}, "birefringence_at_long_wavelengths": 0.047, "birefringence_at_589_nm": 0.054, "abbe_number": 30, "onset_of_direct_absorption_at_1_per_μm_eV": 4.29, "onset_above_band_gap_eV": 0.61, "onset_of_direct_absorption_at_10_per_μm_eV": 4.51, "direct_absorption_at_589_nm_per_μm": 0, "efficiency_of_an_ideal_solar_cell_0.5_μm_thick_by_direct_absorption_percent": 0.1}, "structure": {"cell": {"a": 9.544, "c": 8.754}, "sites": [["Ni", "2a", 0, 0, 0.0004], ["C", "8c", 0.1533, 0.3269, 0.0785], ["N", "8c", 0.0453, 0.6993, 0.5445], ["N", "8c", 0.2091, 0.2592, 0.1962], ["H", "8c", 0.0113, 0.3478, 0.4618], ["H", "8c", 0.0021, 0.7796, 0.6039], ["H", "8c", 0.162, 0.8269, 0.2217], ["H", "8c", 0.2006, 0.7888, 0.7592], ["S", "8c", 0.0247, 0.2529, 0.9679], ["Cl", "2a", 0, 0, 0.2744], ["Cl", "2a", 0, 0, 0.714]], "relaxed_in": "r²SCAN+rVV10", "starting_structure": "a calculated one from the Materials Project"}, "ground_state": {"method": "r²SCAN+rVV10", "program": "dft", "energy_above_hull_meV_per_atom": 67, "magnetic_order": "antiferromagnetic"}, "notes_on_the_results": {"notes": ["Every transition is moved up by 1.67 eV, which makes the least direct gap 3.72 eV, as in HSE06. The band gap in HSE06 is 3.68 eV, and without phonons nothing is absorbed between the two.", "The transition across r²SCAN+rVV10's least direct gap is forbidden or nearly so: its Kane energy 2|p|²/m is under 0.01 eV. The first transition at that point whose mean Kane energy is 1 eV or more lies 2.51 eV higher.", "Direct absorption that is under 1 per μm, but can still matter in a thick piece, begins at the least direct gap of 3.72 eV.", "Some polarisation reaches 1 per μm at 3.86 eV, but from 3.91 to 4.28 eV none does, and only at 4.34 eV do they all. By axis, it is first reached at 4.33 eV across c and 4.28 eV along c. In between, the strongest absorption falls back to 0.00 per μm, at 4.05 eV.", "Up to 11 eV, the mean ε₂, smoothed by 0.1 eV, has 5 peaks, of which the lowest in energy and the most prominent are 0.62 at 4.5 eV, 1.2 at 5.4 eV, 4.6 at 6.5 eV and 3.7 at 7.7 eV.", "The order of its spins splits polarisations that the given structure makes alike, so the spread of the onsets is unsure, and the birefringence may owe something to that order.", "A weaker band lies below the main absorption, and the onset at 1 per μm may be either's.", "The remaining notes are on the crystal's structure and ground state.", "The spins lie 8.0 Å or more apart and hardly couple, so they would be paramagnetic at all but the lowest temperatures."]}, "run_times": {"this_property": ["HSE06 single point with band energies (70 atoms, 12 k-points, bands at 7 k-points, spin-polarised): 3.1 min on 32 vCPUs (Intel Xeon).", "r²SCAN+rVV10 single point with independent-particle optics (70 atoms, 64 k-points, 32-point k-mesh for the optics, 321 bands, k·p interpolation between the k-points, spin-polarised): 8.7 min on 16 vCPUs (Intel Xeon).", "r²SCAN+rVV10 single point with independent-particle optics (70 atoms, 64 k-points, 1 k-point for the optics, 103 empty bands, spin-polarised): 5.0 min on 16 vCPUs (Intel Xeon).", "Together these used 5.3 vCPU-hours."]}}